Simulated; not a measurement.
{"title": "A matched pair for the selective deposition of Mo: MoO₂Br₂, with Hacac as the inhibitor, on Mo(110) and on SiO₂", "precursor": "MoO₂Br₂ [dibromodioxomolybdenum]", "inhibitor": "Hacac [acetylacetone (enol)]", "co-reactant": "H₂ [hydrogen]", "series": ["Selective deposition: each precursor, after Hacac [acetylacetone (enol)], on two surfaces. The first is bare Mo(110), and the second is amorphous SiO₂ with 4.1 OH per nm²", "Selective deposition: MoO₂Br₂ [dibromodioxomolybdenum], after each inhibitor, on two surfaces. The first is bare Mo(110), and the second is amorphous SiO₂ with 4.1 OH per nm²"], "method": "Plane-wave PAW DFT, on periodic slabs. Learned potentials quenched any glass and proposed the poses and paths, and r²SCAN+rVV10 refined the lowest, so it gives the structures, bond lengths and charges. The other functionals' energies are single points on those structures, with hybrids only where the slab has a gap. A lower pose or path may exist, and only a few sorts of first reaction were searched. On a layer those were up to three sorts at what is left of the surface, and one attack on the inhibitor.", "known_errors": "Such calculations failed our test of whether they predict a measured selectivity. A kinetic rule, which we fixed beforehand, turned their energies into a call of growth on one surface, on the other, or with no selectivity. It was right for 22 of 50 published cases (44%), where always saying “no selectivity” is right for 25. Of the 25 selective cases it got 6 and had 3 backwards, and it called 9 of the other 25 selective. Where all the functionals agreed it was right for 19 of 38. On 24 further cases it got 11, as does that same guess. This tests the slabs, the energies and that rule together, and says nothing of any one energy's accuracy. The simpler comparisons of rates that are given here weren't tested themselves, and neither they nor the methods' agreement should be read as a forecast of whether or where a film grows. Each surface is one small, ideal patch, which is taken to stay as it is. A rate is that of the most reactive site that was found, however scarce, so a face with few such sites can seem as reactive as one with many. Steps, grain boundaries, dirt, later reactions, the precursor's decomposition in the gas and the growth of nuclei are left out, so a ratio of first steps' rates isn't a film's selectivity. This method's transition states missed our check against measurements: r²SCAN+rVV10 put 18 of 19, mostly of small molecules on silicon and metals, lower against the gas than experiments do, and was off by 0.38 eV on average (76% of their mean size, or 3.7 decades in a rate at 250 °C), and rev-vdW-DF2 by 0.30 eV (59%). A second check judged r²SCAN+rVV10's mean errors by pass marks that we fixed beforehand. Its measurements are mostly of small molecules, and its desorptions mostly of weakly bound ones, near 200 K. The 55 free-energy barriers to desorption from metals were 22% off, mostly too high, which passes, but is no better than guessing one value for all (rev-vdW-DF2 was 30% off, mostly too low, and misses). Without Au and Ag r²SCAN+rVV10's error is 32%, which would miss. The 31 on bare oxides and graphite were 18% off, which passes (rev-vdW-DF2 was 29% off, and misses). The 20 prefactors of desorption were 1.5 decades off, mostly too high, which only just passes, but is no better than guessing one value for all. The 16 free-energy barriers to a first reaction on metals were 26% off, mostly too low, which misses (rev-vdW-DF2 was 26% off, mostly too low, and misses). The 14 free-energy barriers to a layer's decomposition on metals were 51% off, mostly too high, which misses, and is no better than guessing one value for all (rev-vdW-DF2 was 50% off, and misses). The worst was four times too high, in a perfect layer that left its fragments no free site, and 3 more layers gave no value. The 10 chances that a precursor reacts at a collision were 4.2 decades off, too high in 8, which misses, and is no better than guessing one value for all (rev-vdW-DF2 was 4.0 decades off, too high in 8, and misses). About half of those references are our estimates from the dose that saturates a face, whereas the calculation is for its best site. The 12 chances that H₂ or CH₄ reacts at a collision with a metal were 1.6 decades off, too high in 12, which passes (rev-vdW-DF2 was 1.0 decades off, too high in 10, and passes). The 43 full layers' densities were 27% off, which misses. On metals the outcome was right for 42 of 43 molecules that react on heating, and 18 of 27 that leave whole, which misses. Another 5 of its slowest cases hadn't ended. No rate was checked for a precursor of Mo, Ru or Hf, on a native oxide, or for any precursor on a layer. The SiO₂ slab isn't in its lowest form. The values here count from the slab as it was prepared, unless they say otherwise.", "definitions": "Energies are electronic ones, in eV, with no zero-point term. A binding energy, a top and a reaction energy count from the surface and the molecule apart, and are negative where they lie lower. A reaction's top is its highest saddle, or what stands in for one, and its products may lie higher still. Its barrier is that top above the whole molecule's bound state, as it's given. No barrier was searched between that state and the gas or a path's start, so the desorption barrier is taken as the binding's size. A reaction's values are those of the site where its path was followed, and its product may lie lower at another. A table of the fastest reaction's rates takes each method's own fastest at each temperature. But on a layer each reaction's way in from the gas was followed too, and gives the top where it's the harder step. A layer's loss counts from the intact layer, with any co-reactant apart. It's that of one of the better-held molecules, so a weaker one may go sooner, and the last ones later. A method that has no value for it is given r²SCAN+rVV10's in the fates. Those and the uptakes are a freshly dosed layer's, before any co-reactant. A star marks what is bound to the surface, and ·H a molecule or ligand that has taken up a hydrogen.", "rates": {"about": "Rates are by transition-state theory, from each named method's energies on r²SCAN+rVV10's structures, with a value for each temperature. The spread is the range of the methods' logarithms. rev-vdW-DF2 and optB88-vdW are close kin, so their agreement shows little. Gases are ideal, with their translation, rigid rotation, symmetry number and spin. Calculated vibrations are r²SCAN+rVV10's harmonic ones, of the whole molecule and of the surface's light atoms that it engages. A small imaginary one counts as real, and any under 50 cm⁻¹ is raised to that. Vibrations from the clean face are r²SCAN+rVV10's harmonic ones for the same sort of state without the inhibitor, so they leave out any entropy that crowding takes. Estimated vibrations come from a rule of ours, which turns a gas's rigid motions into soft vibrations and is fitted to calculated ones, so their prefactors are only typical ones. On 919 calculated states, most of them outside that fit, it misses the free energy's thermal part by 12% on average (about 13-fold in a rate at 280 °C), and by far more with bulky ligands, so it's shifted to match a like calculated state where there is one. Every site is taken to cover 0.2 nm², to match the calculated one, to ignore its neighbours and to trap each molecule that strikes it while it's empty. Desorption follows from that by detailed balance. “At once” marks a constant over kT/h, about 10¹³ s⁻¹, where this theory fails and no spread is given. A reaction's rate is how fast an unreacted site is converted for good, if that were its only reaction. A product can fall back until its by-product leaves, or until a further step uses it up, which is assumed to take a second. Only the time that a site spends unreacted is counted, so a rate can exceed that step's. A reaction with no barrier, whose product lies below the bound molecule, is taken straight from the gas, with no wait as that molecule, so its rate is an upper limit. A layer's group that leaves as a molecule counts as lost only once it's in the gas. An H atom that splits off an arriving molecule on a metal is assumed not to return. The rate includes the wait for a molecule, so it can't exceed the collisions, and methods that all reach that limit may still differ on the barrier. Tunnelling, other conformers and a weakly bound molecule's free gliding are left out, so the spread isn't the whole error. These are single steps on an ideal face, and not rates of growth.", "celsius": [250, 400, 550], "pressures_Pa": {"precursor": 10, "inhibitor": 100, "co-reactant": 100}}, "surfaces": {"Mo(110)": {"is": "bare Mo(110)", "work_function_eV": {"r²SCAN+rVV10": 4.74}}, "SiO₂": {"is": "amorphous SiO₂ with 4.1 OH per nm²", "note": "This is one patch of 1.5 nm² of one glass, whose sites differ from each other and from other patches'. It has strained small rings, and hollows about 5 Å deep.", "slab's_band_edges_from_the_vacuum_eV": {"r²SCAN+rVV10": {"highest_filled": -8.15, "lowest_empty": -1.93}, "HSE06-D3(BJ)": {"highest_filled": -9.09, "lowest_empty": -1.75}}}}, "precursor_on_the_clean_surfaces": {"Mo(110)": {"cell": "1.12 nm², 64 atoms before the gas, 3×3 k-points and 540 eV", "doubts": ["Some of these results are doubtful; see the notes after them."], "whole_molecule": {"held_by": "4 bonds between its Mo and the face's Mo, 5 bonds between its O and the face's Mo and 5 bonds between its Br and the face's Mo", "shortest_distances_Å": {"its Mo to the face's Mo": 2.29, "its O to the face's Mo": 2.05, "its Br to the face's Mo": 2.72}, "its_most_stretched_bond": "Mo–O, by 23%", "bader_charge_of_the_bound_molecule_e": -2.35, "binding_energy_eV": {"r²SCAN+rVV10": -5.66, "rev-vdW-DF2": -5.09, "optB88-vdW": -5.04, "spread": "0.62 eV (11%)"}, "vibrations": "calculated", "desorption": {"log10_prefactor_per_second_at_400_C": 18.0, "log10_rate_constant_per_second": {"r²SCAN+rVV10": [-35.5, -23.5, -16.0], "rev-vdW-DF2": [-30.0, -19.3, -12.5], "optB88-vdW": [-29.5, -18.9, -12.2], "spread": [6.0, 4.6, 3.8]}}}, "fastest_reaction_by_r²SCAN+rVV10_at_400_C": {"equation": "MoO₂Br₂ → MoBr* + O* + O* + Br*, in which further bonds part too", "doubts": ["Some of these results are doubtful; see the notes after them."], "sort": "scission of its Mo–Br bond", "bader_charge_of_the_gas's_atoms_at_its_end_e": -2.98, "reaction_energy_eV": {"r²SCAN+rVV10": -6.62, "rev-vdW-DF2": -5.99, "optB88-vdW": -5.91, "spread": "0.71 eV (11%)"}, "vibrations": "calculated", "notes_on_the_results": {"doubts": ["No barrier was found on the path to its product, so its rate is an upper limit.", "Bonds other than its own changed too, and the energies include that.", "Its reaction energy is that of a lower form of the product, to which no way was calculated."]}}, "other_reactions": [{"equation": "MoO₂Br₂ → MoOBr₂* + O*", "doubts": ["Some of these results are doubtful; see the notes after them."], "r²SCAN+rVV10": {"reaction_energy_eV": -6.07}, "notes_on_the_results": {"doubts": ["At 400 °C its product mostly falls back.", "Its saddle is DFT's version of a proposed path's top, and wasn't joined to the reactants and the product, so a higher one may lie on the way."]}}], "notes_on_the_results": {"doubts": ["The bound molecule has a bond far longer than in the gas (Mo–O, by 23%), so it's only loosely called whole."]}}, "SiO₂": {"whole_molecule": {"held_by": "2 hydrogen bonds between its O and the face's H", "shortest_distances_Å": {"its O to the face's H": 1.87}, "bader_charge_of_the_bound_molecule_e": 0.04, "binding_energy_eV": {"r²SCAN+rVV10": -0.89, "rev-vdW-DF2": -0.82, "optB88-vdW": -1.07, "HSE06-D3(BJ)": -1.15, "ωB97M-V": -0.86, "spread": "0.33 eV (37%)"}, "vibrations": "calculated", "desorption": {"log10_prefactor_per_second_at_400_C": 17.6, "log10_rate_constant_per_second": {"r²SCAN+rVV10": [10.3, 11.9, 12.9], "rev-vdW-DF2": [10.9, 12.4, "at once"], "optB88-vdW": [8.6, 10.6, 11.8], "HSE06-D3(BJ)": [7.8, 10.0, 11.4], "ωB97M-V": [10.6, 12.1, 13.1], "spread": [3.1, 2.4, null]}}}, "fastest_reaction_by_r²SCAN+rVV10_at_400_C": {"equation": "O–H* + MoO₂Br₂ → O–MoO₂Br* + HBr", "sort": "exchange of its Br with the face's O–H", "lengths_at_its_top_Å": {"O–H, parting": 1.15, "H–Br, forming": 1.75, "Mo–O, forming": 2.05}, "reaction_energy_with_the_by_product_in_the_gas_eV": {"r²SCAN+rVV10": 0.16, "rev-vdW-DF2": 0.26, "optB88-vdW": 0.13, "HSE06-D3(BJ)": 0.12, "ωB97M-V": 0.05, "spread": "0.21 eV (131%)"}, "desorption_barrier_of_the_by_product_eV": {"r²SCAN+rVV10": 0.38, "rev-vdW-DF2": 0.34, "optB88-vdW": 0.39, "HSE06-D3(BJ)": 0.4, "ωB97M-V": 0.32, "spread": "0.08 eV (21%)"}, "vibrations": "calculated", "log10_prefactor_per_second_at_400_C": 12.6}, "other_reactions": [{"equation": "O–H* + MoO₂Br₂ → O–MoOBr₂(OH)*", "r²SCAN+rVV10": {"reaction_energy_eV": -0.39}, "notes_on_the_results": {"doubts": ["At 400 °C its product mostly falls back."]}}]}}, "inhibitor_on_the_clean_surfaces": {"Mo(110)": {"cell": "1.12 nm², 64 atoms before the gas, 3×3 k-points and 540 eV", "whole_molecule": {"held_by": "2 bonds between its O and the face's Mo and 6 bonds between its C and the face's Mo", "shortest_distances_Å": {"its O to the face's Mo": 2.04, "its C to the face's Mo": 2.22}, "its_most_stretched_bond": "C–O, by 10%", "bader_charge_of_the_bound_molecule_e": -1.25, "binding_energy_eV": {"r²SCAN+rVV10": -2.92, "rev-vdW-DF2": -2.55, "optB88-vdW": -2.43, "spread": "0.49 eV (17%)"}, "vibrations": "calculated", "desorption": {"log10_prefactor_per_second_at_400_C": 20.0, "log10_rate_constant_per_second": {"r²SCAN+rVV10": [-8.1, -1.8, 2.1], "rev-vdW-DF2": [-4.5, 1.0, 4.4], "optB88-vdW": [-3.3, 1.9, 5.2], "spread": [4.8, 3.7, 3.1]}}}, "fastest_reaction_by_r²SCAN+rVV10_at_400_C": {"equation": "Hacac → C₅H₇O₂* + H*, by C–H scission", "doubts": ["Some of these results are doubtful; see the notes after them."], "sort": "scission of one of its C–H bonds", "lengths_at_its_top_Å": {"C–H, parting": 1.49}, "bader_charge_of_the_gas's_atoms_at_its_end_e": -1.76, "vibrations": "calculated", "log10_prefactor_per_second_at_400_C": 13.3, "notes_on_the_results": {"doubts": ["Its reaction energy is that of a lower form of the product, to which no way was calculated."]}}, "other_reactions": [{"equation": "Hacac → acac* + H*, by O–H scission"}]}, "SiO₂": {"whole_molecule": {"held_by": "1 hydrogen bond between its O and the face's H", "shortest_distances_Å": {"its O to the face's H": 1.67}, "bader_charge_of_the_bound_molecule_e": 0.05, "binding_energy_eV": {"r²SCAN+rVV10": -1.15, "rev-vdW-DF2": -1.07, "optB88-vdW": -1.32, "HSE06-D3(BJ)": -1.18, "ωB97M-V": -1.15, "spread": "0.25 eV (22%)"}, "vibrations": "calculated", "desorption": {"log10_prefactor_per_second_at_400_C": 17.9, "log10_rate_constant_per_second": {"r²SCAN+rVV10": [7.9, 10.2, 11.5], "rev-vdW-DF2": [8.7, 10.8, 12.1], "optB88-vdW": [6.3, 8.9, 10.5], "HSE06-D3(BJ)": [7.6, 9.9, 11.4], "ωB97M-V": [7.9, 10.2, 11.6], "spread": [2.4, 1.9, 1.6]}}}, "fastest_reaction_by_r²SCAN+rVV10_at_400_C": {"equation": "OH* + Hacac → acac* + H₂O", "doubts": ["Some of these results are doubtful; see the notes after them."], "sort": "condensation of its O–H with the face's O–H group", "lengths_at_its_top_Å": {"O–H, parting": 1.37, "Si–O, parting": 1.82, "H–O, forming": 1.07, "Si–O, forming": 1.77}, "desorption_barrier_of_the_by_product_eV": {"r²SCAN+rVV10": 0.53, "rev-vdW-DF2": 0.36, "optB88-vdW": 0.45, "HSE06-D3(BJ)": 0.33, "ωB97M-V": 0.49, "spread": "0.20 eV (38%)"}, "vibrations": "calculated", "log10_prefactor_per_second_at_400_C": 11.8, "notes_on_the_results": {"doubts": ["A stretch of its way has no located saddle, and a higher one may lie there."]}}, "other_reactions": [{"equation": "Hacac → acac* + H*, by O–H scission, opening one of the face's Si–O bonds", "notes_on_the_results": {"doubts": ["At 400 °C its product mostly falls back."]}}]}}, "inhibitor_layers": {"Mo(110)": {"form": "a layer of C₅H₇O₂ from Hacac, held by C–Mo and O–Mo bonds (Hacac → C₅H₇O₂* + ½ H₂)", "height_Å": 4.3, "bonds_to_the_face": {"C–Mo": {"for_each_molecule": 4.0, "mean_Å": 2.37}, "O–Mo": {"for_each_molecule": 4.6, "mean_Å": 2.19}}, "share_of_the_face_hidden_from_above": 0.97, "widest_opening_from_above_Å": 0.9, "widest_opening_with_one_missing_Å": 2.8, "energy_of_adding_the_first_eV": {"r²SCAN+rVV10": -3.29, "rev-vdW-DF2": -3.01, "optB88-vdW": -2.99, "spread": "0.30 eV (9%)"}, "loss_by_H₂": {"equation": "C₅H₇O₂* + H₂ → Hacac + H*", "doubts": ["Some of these results are doubtful; see the notes after them."], "reaction_energy_with_the_by_product_in_the_gas_eV": {"r²SCAN+rVV10": 1.3, "rev-vdW-DF2": 1.06, "optB88-vdW": 1.21, "spread": "0.24 eV (18%)"}, "vibrations": "calculated", "log10_rate_per_molecule_per_second": {"rev-vdW-DF2": [-3.8, -2.2, -1.1], "optB88-vdW": [-4.4, -2.6]}, "notes_on_the_results": {"doubts": ["The layer is crowded, in that its weakest molecule gains 2.1 eV less than a lone one in r²SCAN+rVV10. Any one molecule's loss can relieve that, so a fast loss may only thin the layer."]}}}, "SiO₂": {"doubts": ["Some of these results are doubtful; see the notes after them."], "molecules_in_the_cell": 1, "molecules_per_nm2": 0.7, "height_Å": 4.3, "bonds_to_the_face": {"O–Si": {"for_each_molecule": 2.0, "mean_Å": 1.82}}, "hydrogen_bonds": {"the face's O–H to its O": {"for_each_molecule": 1.0, "mean_Å": 1.97}}, "share_of_the_face_hidden_from_above": 0.24, "widest_opening_from_above_Å": 8.0, "face's_protons_left_in_the_cell": {"O–H": 7}, "energy_of_adding_the_first_eV": {"r²SCAN+rVV10": -1.19, "rev-vdW-DF2": -1.0, "optB88-vdW": -1.19, "HSE06-D3(BJ)": -1.16, "ωB97M-V": -1.25, "spread": "0.25 eV (21%)"}, "notes_on_the_results": {"doubts": ["By r²SCAN+rVV10 this form wouldn't be taken up in 100 s at 100 Pa and then stay for a second, between 100 and 300 °C, so the layer may not form.", "The layer that we call full hides 24% of the face, not counting the face's own groups, and has an opening 8.0 Å wide. One more molecule can be added, and only our criterion on its energy stops the layer there."]}}}, "precursor_on_a_full_layer": {"Mo(110)": {"cell": "1.54 nm², with 158 atoms in the slab and its layer, 2×2 k-points and a cutoff of 540 eV", "doubts": ["Some of these results are doubtful; see the notes after them."], "whole_molecule": {"held_by": "the charge that it has traded with the surface, with no bond or hydrogen bond, going by distances", "shortest_distances_Å": {"its O to an inhibitor's H": 2.4}, "height_of_its_Mo_above_the_undisturbed_layer's_highest_heavy_atom_Å": 2.1, "bader_charge_of_the_bound_molecule_e": -0.53, "binding_energy_eV": {"r²SCAN+rVV10": -0.85, "rev-vdW-DF2": -0.7, "optB88-vdW": -0.88, "spread": "0.18 eV (21%)"}, "vibrations": "estimated", "desorption": {"log10_prefactor_per_second_at_400_C": 17.0, "log10_rate_constant_per_second": {"r²SCAN+rVV10": [10.1, 11.7, 12.6], "rev-vdW-DF2": [11.6, 12.8, "at once"], "optB88-vdW": [9.9, 11.5, 12.5], "spread": [1.7, 1.3, null]}}}, "notes_on_the_results": {"doubts": ["The whole precursor also has a lower state between the inhibitors. The rates don't wait in it, and so may be too high where it's cool.", "The bound precursor is partly or wholly an ion, with no bond to the face or the layer. Such ions repel, so this binding holds only for about one to a cell, and doesn't show that they would fill the sites. No hybrid checked that transfer of charge, which semilocal functionals tend to overstate."]}}, "SiO₂": "It wasn't calculated, since this layer isn't shown to stay at any of these temperatures, by any of the methods."}, "precursor_on_a_layer_with_one_molecule_missing": {"Mo(110)": {"cell": "1.54 nm², with 144 atoms in the slab and its layer, 2×2 k-points and a cutoff of 540 eV", "whole_molecule": {"held_by": "bonding of its Mo to the face's Mo, bonding of its O to the face's Mo and bonding of its Br to the face's Mo", "shortest_distances_Å": {"its Mo to the face's Mo": 2.52}, "height_of_its_Mo_above_the_undisturbed_layer's_highest_heavy_atom_Å": -1.4, "bader_charge_of_the_bound_molecule_e": -2.26, "binding_energy_eV": {"r²SCAN+rVV10": -4.72, "rev-vdW-DF2": -4.04, "optB88-vdW": -3.95, "spread": "0.77 eV (16%)"}, "vibrations": "estimated", "desorption": {"log10_prefactor_per_second_at_400_C": 18.2, "log10_rate_constant_per_second": {"r²SCAN+rVV10": [-26.2, -16.3, -10.0], "rev-vdW-DF2": [-19.6, -11.2, -5.8], "optB88-vdW": [-18.7, -10.5, -5.3], "spread": [7.5, 5.8, 4.7]}}}, "reactions": "No further reaction was searched, since in the learned potential the precursor reacts freely with the face itself. The products of scission of its Mo–Br bond didn't keep their bonds as DFT relaxed them."}, "SiO₂": "It wasn't calculated, since this layer isn't shown to stay at any of these temperatures, by any of the methods."}, "comparison": {"about": "These are calculated steps on ideal slabs, and no forecast of whether or where a film grows, even where the methods agree. A rule that we built on such steps called 22 of 50 published cases of selective deposition rightly (44%), where always saying “no selectivity” gets 25. What follows comes from the same states as the rates above. The precursor's uptake is how often an empty site gains it for at least a second. Where the bound molecule stays that long, every collision is assumed to count, less any that a calculated saddle before that state turns back. Otherwise it's the collisions times the chance of its likeliest reaction that leaves its central atom there. It has a range where a product can fall back or carry that atom off, or where the whole molecule, if it ignored its neighbours, would fill most sites but leaves within a second, as the further step that uses that state up takes a second or no time. Where r²SCAN+rVV10 has a by-product leave within that second, its calculated exit is the further step, and gives no range. By our own criterion the inhibitor stays where a lone molecule takes the layer's form within 100 s at 100 Pa, and then can't return to the gas within a second. A form that loses an H to a metal, or an acidic one to a bare metallic nitride's N or a metal's adsorbed O (whose hop to the metal is assumed), stays instead unless it's over 0.2 eV uphill in free energy, with that H adsorbed or gone as H₂ at 0.1 Pa, and always where we lack the H's energy. The layer is then taken to be complete, unless heat removes one of its molecules, or takes one over the top of a scission on a metal (other than a β hydrogen's), within a second, which may only thin it, and the precursor then has no rate. Nor has it where a form that wouldn't last crosses such a top, or loses one of two fragments other than H, sooner than it returns to the gas. Otherwise, where no form stays the surface is taken to be clean, though a few molecules may still break there, and where only another form does, whose layer wasn't calculated, the precursor has no rate. A layer is full by our own cut-off on what a further molecule gains, and a missing molecule's site is as it was before the inhibitor came. Further bonds, cross-links and reactions of a molecule's leftover ligands are left out, and only a few sorts of loss were searched. A form that has given off a by-product is assumed not to return, though on a hydroxylated oxide it might, by taking a neighbouring OH's proton.", "the_inhibitor's_fate": {"Mo(110)": {"note": "These leave out its decomposition, which has no calculated rate.", "r²SCAN+rVV10": ["stays unless it decomposes", "stays unless it decomposes", "stays unless it decomposes"], "rev-vdW-DF2": ["stays unless it decomposes", "stays unless it decomposes", "stays but may not fill its layer"], "optB88-vdW": ["stays unless it decomposes", "stays unless it decomposes", "stays unless it decomposes"]}, "SiO₂": {"r²SCAN+rVV10": ["doesn't stay", "doesn't stay", "doesn't stay"], "rev-vdW-DF2": ["doesn't stay", "doesn't stay", "doesn't stay"], "optB88-vdW": ["doesn't stay", "doesn't stay", "doesn't stay"], "HSE06-D3(BJ)": ["doesn't stay", "doesn't stay", "doesn't stay"], "ωB97M-V": ["reacts too slowly to stay", "doesn't stay", "doesn't stay"]}}, "log10_of_the_precursor's_uptake_on_Mo(110)_over_that_on_SiO₂": {"without the inhibitor": {"r²SCAN+rVV10": ["2.2 to 4.6", "2.8 to 4.7", "3.2 to 4.7"], "rev-vdW-DF2": ["3.4 to 6.5", "3.8 to 6.2", "4.0 to 6.0"], "optB88-vdW": ["2.3 to 5.2", "2.9 to 5.1", "3.2 to 5.1"], "spread": [1.9, 1.5, 1.3]}}, "at_400_C": {"without the inhibitor": "By r²SCAN+rVV10, on Mo(110) the precursor binds by 5.7 eV and stays, and is assumed to be taken up at every collision, which is an upper limit, as any barrier on its way in is left out. On Mo(110) its bound state already has a bond far longer than in the gas, and so is partly reacted. On SiO₂ the precursor is taken up by reacting (O–H* + MoO₂Br₂ → O–MoO₂Br* + HBr), at about 10^-1 s⁻¹, or at about 10^1 s⁻¹ if the product of another path (O–H* + MoO₂Br₂ → O–MoOBr₂(OH)*), which can fall back, is used up at once. Its calculated uptake is at least tenfold faster on Mo(110) by all 3 methods."}}, "run_times": {"about": "Measured hours of all the calculations that this pair draws on, most of which other records share. A card is a GPU.", "programs": ["dft", "dft", "PET-MAD-S 1.6.0", "simple-dftd3 1.7"], "r²SCAN+rVV10": {"core_hours": 1405.12, "card_hours": 0.01}, "rev-vdW-DF2": {"core_hours": 136.25}, "optB88-vdW": {"core_hours": 144.39}, "HSE06-D3(BJ)": {"core_hours": 0.28, "card_hours": 0.1}, "ωB97M-V": {"core_hours": 0.68, "card_hours": 0.2}, "searches, and other runs": {"core_hours": 473.74, "card_hours": 0.26}}}